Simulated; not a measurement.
{"formula": "CaCN2", "space_group": "R-3m", "property": "point defect", "of": {"defect": "interstitial Cu"}, "method": {"name": "HSE06 supercell at one k-point, with the atoms held where r²SCAN left them after a search in PBEsol, and corrected for its size", "program": "VASP 6.6.1, with our DFT code for the band gap and the permittivities, and pydefect 0.10.1 for the correction", "known_error": "This sort of defect wasn't checked systematically, but donors' levels deeper than 0.1 eV were 0.3 eV from measured ones on average, and anion vacancies' 0.5 eV."}, "notes": ["Charges from +3 to −3 were calculated, in a supercell of 64 atoms whose images lie 9.8 Å apart. There, at one mean-value k-point, away from Γ, VASP relaxed 18 defect structures with PBEsol, and then, with r²SCAN, the best at each charge that the defect held. A relaxation stops, often at its first step in the second functional, once it is predicted to gain under 4 meV more in the first or 8 meV in the second, and that gain is counted. One that runs out of steps may have up to 50 meV left. The size correction (after Kumagai and Oba) uses a static permittivity of 6.1 to 10.3 by axis.", "VASP then ran HSE06 on six of the defect's structures and on the perfect cell, with the atoms held. Those are the states that were stable in r²SCAN or might become so, and the hybrid hasn't tested any other charge. The valence-band top is the perfect cell's highest level, moved by r²SCAN's step from its k-point to the true top, and the gap of 4.8 eV is HSE06's by our DFT code.", "Where Cu has a partly filled d or f shell, its levels are less sure, since its structures and spins are r²SCAN's, and a hybrid too can misplace such a shell.", "Only its likeliest places were calculated, so a lower one may have been missed. Only the nearest neighbours are listed, so longer bonds may be left out.", "The remaining notes are on the crystal's structure and ground state.", "The gap in r²SCAN is typically 20 to 30% too narrow, by our tests."], "caution": "Some of these results are doubtful; see the notes after them.", "structure": {"cell": {"a": 3.683, "c": 14.795}, "sites": [["Ca", "3a", 0, 0, 0], ["C", "3b", 0, 0, 0.5], ["N", "6c", 0, 0, 0.417]], "relaxed_in": "r²SCAN", "starting_structure": "a measured one from the Crystallography Open Database"}, "values": {"host_band_gap_eV": 4.82, "stable_charges": [1, -1], "further_charges_may_be_stable": true, "transition_levels": [{"charges": "+1/-1", "above_valence_band_eV": 3.64, "below_conduction_band_eV": 1.17}]}, "ground_state": {"method": "r²SCAN", "program": "our DFT code", "energy_above_hull_meV_per_atom": 0, "magnetic_order": "none"}, "notes_on_the_results": {"notes": ["As the Fermi level rises through the gap, the defect's charge goes from +1 to −1. (+1/−1) lies 3.64 eV above the valence-band top and 1.17 eV below the conduction-band bottom. It takes more than one electron at once, but there the charge 0 lies 0.01 eV higher, so near that a negative U isn't shown.", "Counting from the valence-band top, the study from r²SCAN's energies, in the same gap, has (+1/−1) at 3.33 eV.", "At a charge of +1, it has 3 N at 2.02 Å and 3 C at 2.37 Å. At a charge of −1, it has 3 C at 2.00 Å, 3 N at 2.12 Å and 4 Ca at 2.84 to 2.91 Å.", "At a charge of +2, HSE06 leaves a force of 0.8 eV/Å, net of any in the perfect cell, on an atom of a localised state that misses being stable by 0.39 eV, so that state might gain up to some tenths of an eV by relaxing.", "HSE06 often makes so wide a gap too narrow, by a few tenths of an eV or, in the widest, by over 2 eV, so levels may lie further from one edge or both than is given, and one just inside the true gap may be missed."]}, "run_times": {"this_property": ["Our DFT code, r²SCAN single point (4 atoms, 196 k-points): 3 s on 4 vCPUs (AMD EPYC).", "Our DFT code, HSE06 single point with band energies (4 atoms, 108 k-points, bands at 3 k-points): 8 s on 16 vCPUs (AMD EPYC).", "Our DFT code, r²SCAN single point with band energies (4 atoms, 320 k-points, bands at 4 k-points): 5 s on 4 vCPUs (AMD EPYC).", "Our DFT code, r²SCAN DFPT Γ-point phonons, permittivity and Born charges with their ground state (4 atoms, 196 k-points, further k-points of its own for the field's response): 13 s on 4 vCPUs (AMD EPYC).", "pydefect, finite-size charge corrections, 27 runs: 2 to 4 s each on 4 vCPUs, summing to 73 s.", "Its runs, timed or not, include those on the perfect crystal, and the semilocal search for the defect's structures."]}}